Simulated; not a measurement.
{"formula": "Li3YBi2S6", "space_group": "C2/m", "property": "refractive index and optical absorption", "method": {"name": "r²SCAN by independent particles, moved to HSE06's gap, without excitons, local fields, phonons or spin–orbit coupling", "program": "dft", "known_error": "In our tests on 54 crystals with direct gaps over 1.2 eV, it missed the refractive index measured below the gap by 3% on average, while Abbe numbers were about a quarter too high, and absorption near the edge was often only half the measured."}, "notes": ["If p, d or f levels of Bi form a band edge, spin–orbit coupling mixes them, which can brighten a weak or forbidden transition, though not one that parity forbids, and can shrink the spread between polarisations.", "The onsets share the error of HSE06's gap. In our tests on 56 compounds of Tl, Pb or Bi, HSE06 without spin–orbit coupling missed the measured gap by 0.5 eV on average, and was usually too wide.", "Coordinates of k are in the reciprocal axes of the conventional cell.", "The remaining notes are on the crystal's structure and ground state.", "Without spin–orbit coupling, the gap in r²SCAN of a compound of Pb, Bi or Po can be far wider than the real one, as it is in PbTe and Bi₂Te₃.", "With spin–orbit coupling a gap in r²SCAN is usually too narrow, so it needn't be nearer the real one than the gap without."], "caution": "Some of these results are doubtful; see the notes after them.", "structure": {"cell": {"a": 6.849, "b": 11.874, "c": 6.661, "beta": 110.05}, "sites": [["Li", "2a", 0, 0, 0], ["Li", "4g", 0, 0.324, 0], ["Y", "2d", 0, 0.5, 0.5], ["Bi", "4h", 0, 0.1656, 0.5], ["S", "4i", 0.2584, 0, 0.7556], ["S", "8j", 0.249, 0.337, 0.7572]], "relaxed_in": "r²SCAN", "starting_structure": "a calculated one from the Alexandria database"}, "values": {"refractive_index_at_long_wavelengths": 2.79, "electronic_permittivity": 7.76, "refractive_index_at_589_nm": 3.05, "refractive_index_at_589_nm_by_polarisation": {"perpendicular to the ab plane": 2.92, "along a": 3.11, "along b": 3.11}, "birefringence_at_long_wavelengths": 0.143, "birefringence_at_589_nm": 0.196, "abbe_number": 8.5, "onset_of_direct_absorption_at_1_per_μm_eV": 3.13, "onset_above_band_gap_eV": 0.53, "onset_of_direct_absorption_at_10_per_μm_eV": 3.32, "direct_absorption_at_589_nm_per_μm": 0, "efficiency_of_an_ideal_solar_cell_0.5_μm_thick_by_direct_absorption_percent": 3.0}, "ground_state": {"method": "r²SCAN", "program": "dft", "energy_above_hull_meV_per_atom": 2, "magnetic_order": "none"}, "notes_on_the_results": {"notes": ["Every transition is moved up by 0.30 eV, which makes the least direct gap 2.89 eV, as in HSE06. The band gap in HSE06 is 2.61 eV, and without phonons nothing is absorbed between the two.", "The transition across r²SCAN's least direct gap, at the zone-boundary point k = (0, 1, 0), is forbidden or nearly so: its Kane energy 2|p|²/m is under 0.01 eV. The first transition at that point whose mean Kane energy is 1 eV or more lies 0.48 eV higher.", "Some polarisation reaches 1 per μm at 3.11 eV, and at 3.21 eV all of them do, a spread of 0.10 eV. The first polarisation lies nearly perpendicular to the ab plane and the last at 4° from a, 85° apart.", "Up to 10 eV, the mean ε₂, smoothed by 0.1 eV, has peaks of 19 at 4.5 eV, 5.9 at 7.0 eV and 4.1 at 9.3 eV.", "Sunlight (AM1.5G) offers 5.0 mA/cm² above the band gap of 2.61 eV, of which a film 500 nm thick on a mirror, with no reflection at its front, absorbs 1.4 by direct transitions. With only the radiative loss of a perfect absorber with that gap, a film's efficiency would be 3.0%.", "Spin–orbit coupling, which is left out, narrows the least direct gap by 0.53 eV, and may move the onsets by as much. The Abbe number would be lower, with the edge so near to blue light. A solar cell's efficiency could be far from this one."]}, "run_times": {"this_property": ["HSE06 single point with band energies (12 atoms, 36 k-points, bands at 4 k-points): 15 s on 16 vCPUs (AMD EPYC).", "r²SCAN single point with independent-particle optics (12 atoms, 80 k-points, 97 bands, k·p interpolation between the k-points): 34 s on 4 vCPUs (AMD EPYC).", "r²SCAN single point with independent-particle optics (12 atoms, 80 k-points, 1 k-point for the optics, 28 empty bands): 11 s on 4 vCPUs (AMD EPYC).", "Together these used 7.0 vCPU-minutes."]}}